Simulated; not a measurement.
{"formula": "YTa6C3S6", "space_group": "C2/m", "property": "surface energy and work function", "of": {"face": "(0 1 0)", "termination": "Ta2CS2, with YTa2CS2 at 1.68 Å beneath it as cut"}, "method": {"name": "r²SCAN on a slab", "program": "dft", "known_error": "In our r²SCAN tests, work functions were 0.2 eV too low on average and up to 0.7 (37 faces of 16 crystals), and five elements' mean surface energies within 21% of measurement; compounds' are untested."}, "notes": ["The surface stress is rough: in our test on one face of a metal, it went from 0.8 to 1.9 N/m with the mesh and the thickness.", "The cut breaks 7.5 Ta–C (2.22 Å), 7.5 Ta–S (2.53 Å) and 3.7 Ta–Ta (2.94 Å) bonds per nm², for the two new faces together.", "The slab is bare and stoichiometric. A learned potential (PET-OMat) chose its cut and starting positions, from which r²SCAN relaxed it. A reconstruction may have been missed, and no other thickness was tried.", "The values leave out spin–orbit coupling."], "structure": {"cell": {"a": 5.779, "b": 10.008, "c": 9.464, "beta": 101.73}, "sites": [["Y", "2a", 0, 0, 0], ["Ta", "4i", 0.1272, 0, 0.3808], ["Ta", "8j", 0.1267, 0.3333, 0.3801], ["C", "2d", 0, 0.5, 0.5], ["C", "4h", 0, 0.1671, 0.5], ["S", "4i", 0.2709, 0, 0.7985], ["S", "8j", 0.2362, 0.169, 0.2016]], "relaxed_in": "r²SCAN", "starting_structure": "a guess, made by putting other elements into another crystal's structure, and relaxing or resizing it with learned potentials", "slab": {"atoms": 48, "thickness_A": 15.0, "surface_cell": {"a": 5.78, "b": 9.46, "gamma": 101.7}}}, "values": {"surface_energy_J_per_m2": 1.64, "work_function_eV": 4.26, "tensile_surface_stress_averaged_over_directions_N_per_m": 2.3, "outer_atoms_move_out_from_slab_middle_A": {"C": -0.05, "Ta": -0.28, "S": 0.23}}, "ground_state": {"method": "r²SCAN", "program": "dft", "energy_above_hull_meV_per_atom": 9, "magnetic_order": "none"}, "run_times": {"this_property": ["The learned potential PET-OMat, first guess at the structure, which DFT may not use (16 atoms): 11 s on 4 vCPUs (AMD EPYC).", "The learned potential PET-OMat, screening and relaxations of candidate slabs, 3 runs (at most 112 atoms): from 56 s (1 face) to 4.5 min (16 faces) on 16 vCPUs (Intel Xeon), summing to 6.7 min.", "r²SCAN relaxation in a fixed cell, 3 runs (cell with vacuum): from 37 s (48 atoms, 28 k-points, 7 steps) to 3.2 min (64 atoms, 28 k-points, 6 steps) on 16 vCPUs, summing to 5.6 min.", "r²SCAN single point, 6 runs: from 29 s (16 atoms, 780 k-points) to 4.8 min (64 atoms, 60 k-points, cell with vacuum) on 16 vCPUs, summing to 10 min.", "Together these used 6.0 vCPU-hours.", "These runs were for 3 cuts of its faces together."]}}